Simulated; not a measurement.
{"material": "amorphous SiO₂/largely crystalline HfO₂ with an oxide layer of 75% Pr and 25% Sr", "family": "dipole layers between amorphous silica and largely crystalline hafnia", "design": {"dopant": "Sr", "codopant": "Pr", "share": 75}, "added_cations_1e14_per_cm2": {"Pr": 5.44, "Sr": 1.81}, "method": "Learned potentials made this structure. NEP89 quenched the two films, and PET-MAD relaxed them, and then, with every mass set to 25 u, melted the middle of the stack at 5000 K, held it at 3200 K for 4.5 ps, cooled it to 1400 K in 9 ps and then to 100 K, and relaxed it. r²SCAN in our DFT code at 500 eV (PAW, Γ point, dipole correction) then relaxed it for up to 12 steps, towards 0.12 eV/Å. Atoms tagged 0 stayed where the potentials put them, and those tagged 2 moved as one body. The undoped stacks' and crystalline oxides' values were calculated beforehand in our DFT code, with the same PAW files. A threshold shift is the vacuum step of a blank, which is the same stack with a layer of HfO₂, less this stack's. The learned potential is poor for open 4f shells, so it melted La in place of Pr, and only the DFT relaxation tells the two apart. There Pr is trivalent, with its 4f electrons held in the core, so their levels are left out of the gap.", "check_against_measurements": "This method missed its check: for six elements, differences between mean shifts were 0.32 V off, where 0.25 was allowed and predicting no change gives 0.44. That supports a large change's direction, and not its size. The other quantities are unchecked. No measured shift was compared for Pr. Measured with Sr alone, in other stacks: the most negative of five caps of unknown dose (Kirsch et al., Applied Physics Letters, 2008), whose shifts were 0.25 to 0.6 V in size (Sivasubramani et al., VLSI Symposium 2007).", "limits": "There is no silicon channel, gate metal or fixed charge, and the layer was put at the interface by hand. The potentials have no explicit long-range electrostatics. PET-MAD's energies favour large dipoles more than r²SCAN's do, so it probably exaggerates differences between layers. The slab's free faces can set its gap. The melt's height is fixed by an assumed volume for each oxide, which the added thickness mostly repeats.", "note": "This is one small glass. Its step scatters from glass to glass by 0.6 to 1.2 V, depending on the layer, so only the mean of many is a prediction. A state's shares are as our DFT code divides it among the atoms, and another division would give other shares.", "caution": "Some of these results are doubtful; see the notes after them.", "zero_of_the_shifts": "The blank only adds HfO₂ to HfO₂, which should shift nothing, yet its vacuum step lies 0.26 ± 0.05 V from that of the stack with no layer, for an unknown cause. So the zero of these shifts is unsure by about that much, and those from the blank were mostly more negative than the measured ones.", "threshold_shift_of_all_cells_V": {"mean": -0.801, "standard_error": 0.067, "cells": 128, "mean_from_the_stack_with_no_layer": -0.536}, "r2SCAN": {"vacuum_step_hafnia_less_silica_eV": -0.506, "slab_gap_eV": 4.107, "highest_filled_state_shares": {"O": 0.95, "Si": 0.0, "Hf": 0.05, "Pr": 0.0, "Sr": 0.0}, "lowest_empty_state_shares": {"O": 0.57, "Si": 0.06, "Hf": 0.07, "Pr": 0.26, "Sr": 0.04}, "threshold_shift_V": -1.27, "largest_force_left_eV_per_angstrom": 0.535, "dopants": {"Pr": {"effective_coordination_number": 5.3, "oxygen_bond_angstrom": 2.404, "share_of_its_oxygens_on_Si": 0.56, "share_of_its_oxygens_on_Hf": 0.52}, "Sr": {"effective_coordination_number": 5.52, "oxygen_bond_angstrom": 2.516, "share_of_its_oxygens_on_Si": 0.73, "share_of_its_oxygens_on_Hf": 0.27}}, "Si_O_Si_bridges": 40, "oxygens_on_one_Si": 16, "O_O_bonds": 0}, "structure_from_the_learned_potentials": {"cell_angstrom": [10.5, 10.5, 30.0], "elements": "O O Si O Si Si Si O O O O Si O O O O O O O Si O Si O Si O Si Si O O Si O Si O O O O O Si O O Si O Si Si O O Si O O O O Si Si O O O Si O Si O O O O O O O O Si O Si Si O O O O O Hf O O Hf Hf Hf O O Hf O O O O O Hf O O Hf Hf Hf Hf O O O O O Hf O Hf O O O Hf O O O O O O O Hf Hf Hf Hf Hf O Hf Hf O O O O O O Hf O O Hf O O O Hf O O Hf O O O O O Pr Sr O O O O O Pr Sr Pr O Pr O Pr Pr O O", "tags": "1010111001001001011010101001001001000011101110100000010011100111011000101121211111112112222112121211112112212112222211111121211111112111122111111111111111111111111", "positions_angstrom": [[3.626, 1.346, 10.193], [4.858, 1.587, 7.816], [4.926, 6.798, 9.746], [4.294, 5.002, 6.894], [1.409, 2.773, 12.554], [3.991, 1.825, 11.704], [4.082, 4.388, 16.553], [9.667, 4.363, 6.299], [8.791, 8.791, 8.442], [2.639, 1.666, 12.614], [9.619, 6.216, 7.962], [8.195, 3.984, 6.919], [3.918, 5.741, 10.56], [8.882, 0.385, 5.347], [7.023, 5.058, 6.563], [10.308, 3.166, 9.909], [2.601, 3.229, 6.083], [5.207, 1.061, 12.348], [8.247, 2.444, 10.83], [2.325, 1.642, 6.183], [1.056, 9.153, 12.477], [7.65, 1.052, 6.193], [0.034, 6.752, 12.835], [9.894, 7.629, 8.698], [6.021, 5.428, 12.943], [5.708, 5.776, 7.151], [1.197, 8.036, 6.422], [6.737, 8.57, 13.54], [0.794, 8.129, 8.02], [0.125, 5.529, 6.868], [5.704, 7.776, 10.708], [8.999, 10.402, 8.448], [2.305, 1.253, 7.787], [4.646, 3.021, 17.198], [0.942, 1.291, 5.441], [7.701, 0.554, 7.745], [5.988, 5.991, 8.739], [3.509, 1.893, 8.693], [4.616, 9.679, 14.929], [8.431, 4.405, 13.969], [3.428, 4.741, 11.7], [0.524, 9.231, 5.57], [5.723, 8.539, 14.774], [4.874, 5.683, 14.008], [1.103, 3.406, 13.965], [8.339, 3.732, 8.516], [10.467, 8.105, 11.89], [3.242, 3.494, 8.703], [4.696, 9.592, 7.259], [5.389, 7.23, 6.489], [7.774, 2.646, 6.14], [4.857, 0.524, 6.558], [4.173, 8.086, 7.167], [8.337, 5.015, 10.999], [3.883, 7.493, 8.661], [3.593, 0.827, 5.574], [8.799, 3.884, 10.021], [2.559, 4.297, 16.019], [8.161, 7.712, 16.331], [1.544, 5.079, 7.528], [6.196, 0.616, 5.66], [0.158, 1.786, 12.026], [4.448, 3.424, 11.741], [10.282, 7.594, 10.297], [0.556, 6.672, 5.802], [9.426, 0.408, 9.95], [3.43, 5.494, 13.187], [10.387, 0.167, 5.927], [2.803, 8.039, 6.306], [2.924, 4.26, 7.298], [9.783, 1.82, 10.672], [10.269, 0.291, 7.538], [4.849, 9.527, 21.372], [8.312, 0.731, 21.846], [5.926, 4.294, 22.829], [0.379, 0.843, 15.196], [1.651, 6.04, 23.806], [4.902, 5.998, 21.328], [8.986, 8.787, 12.184], [1.434, 5.976, 19.987], [3.022, 7.589, 17.63], [6.669, 9.564, 18.219], [7.157, 2.74, 16.139], [8.381, 7.834, 21.836], [9.336, 0.791, 23.584], [7.429, 2.475, 20.177], [2.401, 2.554, 21.956], [5.924, 0.793, 22.836], [8.122, 2.541, 23.93], [2.981, 7.792, 23.767], [6.814, 6.046, 22.211], [5.708, 4.262, 19.167], [2.298, 7.834, 15.718], [1.651, 9.537, 23.809], [3.885, 7.779, 21.926], [6.814, 2.542, 22.211], [1.393, 2.629, 19.998], [8.12, 6.035, 23.926], [8.196, 8.062, 17.92], [8.041, 4.151, 18.037], [7.289, 9.48, 20.13], [1.604, 6.321, 18.008], [9.338, 4.292, 23.571], [7.954, 0.775, 18.151], [6.579, 2.671, 18.156], [2.977, 0.789, 23.757], [10.4, 2.533, 22.868], [2.899, 0.853, 20.086], [6.814, 9.543, 22.214], [8.287, 4.387, 21.793], [2.434, 6.085, 21.96], [8.12, 9.537, 23.937], [10.399, 6.039, 22.87], [10.398, 9.537, 22.879], [5.924, 7.793, 22.838], [0.611, 4.286, 24.644], [3.83, 4.207, 21.866], [3.904, 0.79, 21.915], [1.244, 2.559, 15.931], [8.964, 4.264, 19.837], [8.386, 4.29, 16.003], [4.951, 7.099, 14.777], [9.336, 7.792, 23.579], [9.008, 7.789, 19.878], [2.979, 4.293, 23.756], [5.152, 8.173, 18.215], [2.158, 9.304, 18.328], [0.579, 7.775, 20.567], [1.648, 2.34, 17.953], [7.146, 6.45, 20.129], [5.291, 6.131, 19.267], [2.408, 9.431, 21.905], [0.611, 0.792, 24.653], [8.962, 0.886, 19.87], [9.752, 6.042, 19.308], [10.343, 4.134, 16.147], [0.409, 4.308, 20.64], [1.65, 2.538, 23.804], [0.61, 7.786, 24.651], [6.836, 8.768, 16.044], [1.288, 9.647, 20.139], [2.846, 4.282, 20.043], [0.45, 0.894, 20.676], [4.873, 2.502, 21.383], [4.971, 4.502, 15.13], [7.729, 6.22, 15.936], [3.381, 0.794, 17.849], [6.679, 9.757, 11.471], [4.293, 5.781, 17.394], [2.905, 1.369, 15.578], [5.605, 0.686, 17.69], [7.578, 1.144, 13.567], [1.97, 3.987, 11.58], [2.229, 9.893, 14.421], [5.391, 1.47, 15.111], [1.082, 5.927, 14.958], [9.858, 9.584, 19.379], [7.01, 3.172, 12.716], [3.343, 7.19, 19.809], [8.094, 6.548, 12.901], [9.111, 10.24, 14.188], [9.39, 8.144, 15.402], [9.887, 2.58, 19.257]]}, "structure_after_r2SCAN": {"cell_angstrom": [10.5, 10.5, 30.0], "elements": "O O Si O Si Si Si O O O O Si O O O O O O O Si O Si O Si O Si Si O O Si O Si O O O O O Si O O Si O Si Si O O Si O O O O Si Si O O O Si O Si O O O O O O O O Si O Si Si O O O O O Hf O O Hf Hf Hf O O Hf O O O O O Hf O O Hf Hf Hf Hf O O O O O Hf O Hf O O O Hf O O O O O O O Hf Hf Hf Hf Hf O Hf Hf O O O O O O Hf O O Hf O O O Hf O O Hf O O O O O Pr Sr O O O O O Pr Sr Pr O Pr O Pr Pr O O", "tags": "1010111001001001011010101001001001000011101110100000010011100111011000101121211111112112222112121211112112212112222211111121211111112111122111111111111111111111111", "positions_angstrom": [[3.554, 1.247, 10.147], [4.858, 1.587, 7.816], [4.907, 6.766, 9.746], [4.294, 5.002, 6.894], [1.466, 2.604, 12.488], [4.042, 1.771, 11.593], [3.732, 3.82, 16.397], [9.667, 4.363, 6.299], [8.791, 8.791, 8.442], [2.816, 1.654, 12.663], [9.619, 6.216, 7.962], [8.195, 3.984, 6.919], [3.868, 5.689, 10.474], [8.882, 0.385, 5.347], [7.023, 5.058, 6.563], [10.334, 3.108, 9.85], [2.601, 3.229, 6.083], [5.298, 1.023, 12.182], [8.335, 2.361, 10.824], [2.325, 1.642, 6.183], [1.157, 8.82, 12.3], [7.65, 1.052, 6.193], [-0.055, 6.496, 12.822], [9.894, 7.629, 8.698], [5.985, 5.083, 13.032], [5.708, 5.776, 7.151], [1.197, 8.036, 6.422], [6.529, 8.307, 13.522], [0.794, 8.129, 8.02], [0.125, 5.529, 6.868], [5.706, 7.691, 10.736], [8.999, 10.402, 8.448], [2.305, 1.253, 7.787], [4.312, 2.416, 16.966], [0.942, 1.291, 5.441], [7.701, 0.554, 7.745], [5.988, 5.991, 8.739], [3.509, 1.893, 8.693], [4.386, 9.317, 14.937], [8.414, 4.226, 14.001], [3.408, 4.616, 11.559], [0.524, 9.231, 5.57], [5.474, 8.161, 14.718], [4.73, 5.307, 13.974], [0.874, 3.077, 13.876], [8.339, 3.732, 8.516], [10.428, 7.884, 11.929], [3.242, 3.494, 8.703], [4.696, 9.592, 7.259], [5.389, 7.23, 6.489], [7.774, 2.646, 6.14], [4.857, 0.524, 6.558], [4.173, 8.086, 7.167], [8.325, 4.923, 10.994], [3.883, 7.493, 8.661], [3.593, 0.827, 5.574], [8.83, 3.815, 10.017], [2.203, 3.72, 15.941], [7.722, 6.963, 16.318], [1.544, 5.079, 7.528], [6.196, 0.616, 5.66], [0.386, 1.546, 11.819], [4.5, 3.352, 11.51], [10.161, 7.52, 10.306], [0.556, 6.672, 5.802], [9.431, 0.33, 9.944], [3.369, 5.277, 13.056], [10.387, 0.167, 5.927], [2.803, 8.039, 6.306], [2.924, 4.26, 7.298], [9.869, 1.737, 10.615], [10.269, 0.291, 7.538], [4.524, 8.82, 21.167], [7.987, 0.052, 21.648], [5.585, 3.588, 22.638], [0.04, 0.245, 15.146], [1.31, 5.334, 23.615], [4.56, 5.311, 21.146], [9.006, 8.601, 12.424], [1.107, 5.278, 19.784], [2.699, 6.97, 17.457], [6.315, 8.958, 18.148], [6.801, 2.166, 15.927], [8.038, 7.124, 21.655], [8.995, 0.086, 23.393], [7.099, 1.754, 19.961], [2.073, 1.848, 21.768], [5.584, 0.088, 22.645], [7.781, 1.836, 23.74], [2.64, 7.086, 23.576], [6.473, 5.34, 22.02], [5.311, 3.615, 19.031], [1.984, 7.246, 15.57], [1.31, 8.832, 23.618], [3.544, 7.084, 21.753], [6.474, 1.837, 22.02], [1.066, 1.913, 19.825], [7.779, 5.33, 23.735], [7.879, 7.418, 17.853], [7.692, 3.476, 17.946], [7.025, 8.832, 19.986], [1.258, 5.703, 17.8], [8.997, 3.586, 23.38], [7.764, -0.06, 17.794], [6.158, 2.09, 18.05], [2.636, 0.084, 23.566], [10.059, 1.828, 22.677], [2.545, 0.165, 19.884], [6.474, 8.838, 22.023], [7.938, 3.67, 21.605], [2.096, 5.378, 21.77], [7.779, 8.832, 23.746], [10.058, 5.333, 22.679], [10.058, 8.832, 22.688], [5.583, 7.088, 22.647], [0.27, 3.581, 24.453], [3.489, 3.511, 21.671], [3.568, 0.089, 21.72], [0.91, 1.996, 15.835], [8.67, 3.548, 19.688], [8.027, 3.708, 15.963], [4.746, 6.721, 14.753], [8.996, 7.086, 23.389], [8.732, 7.095, 19.728], [2.638, 3.588, 23.565], [4.794, 7.58, 18.016], [1.848, 8.7, 18.103], [0.283, 7.083, 20.393], [1.351, 1.668, 17.794], [6.813, 5.762, 19.956], [4.958, 5.505, 19.106], [2.083, 8.747, 21.718], [0.27, 0.086, 24.462], [8.643, 0.167, 19.632], [9.441, 5.337, 19.139], [9.977, 3.473, 16.154], [0.089, 3.603, 20.474], [1.309, 1.833, 23.613], [0.269, 7.08, 24.46], [6.593, 8.236, 15.995], [0.989, 8.977, 19.935], [2.514, 3.597, 19.847], [0.095, 0.189, 20.506], [4.54, 1.801, 21.195], [4.621, 4.033, 14.989], [7.076, 5.518, 16.154], [3.086, 0.147, 17.63], [6.793, 9.63, 11.516], [3.967, 5.175, 17.263], [2.562, 0.828, 15.411], [5.269, 0.183, 18.151], [7.575, 0.817, 13.44], [1.971, 3.816, 11.493], [1.909, 9.272, 14.402], [4.868, 1.22, 14.73], [0.589, 5.367, 14.978], [9.58, 8.876, 19.195], [7.062, 2.913, 12.683], [3.007, 6.538, 19.632], [7.993, 6.346, 12.861], [8.565, 9.803, 14.643], [8.938, 7.162, 15.288], [9.568, 1.868, 19.057]]}, "notes_on_the_results": {"known_limit": "Where our DFT code holds a lanthanide's 4f shell in the core, it uses pslibrary's PAW files with an added f projector. That projector was set by agreement with VASP, so a repeat in VASP isn't wholly independent. "}, "run_times": ["melt and quench of 2 cells with the learned potential PET-MAD, 64 runs (163 atoms): 2,326 to 5,967 s each on 4 vCPUs (AMD EPYC, Intel Xeon).", "r²SCAN relaxation in our DFT code, 128 runs (163 atoms): 181 to 1,067 s each on 16 vCPUs (AMD EPYC, Intel Xeon).", "HSE06 single point in our DFT code, 4 runs (163 atoms): 485 to 1,467 s each on 16 vCPUs (AMD EPYC, Intel Xeon)."]}